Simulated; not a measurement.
{"defect": "interstitial O", "place": "3.9 Å into the Al₀.₂₅Ga₀.₇₅N from interface 2, the N face, (000-1), of Al₀.₂₅Ga₀.₇₅N under Al₂O₃", "stack": "Al₂O₃ on Al₀.₂₅Ga₀.₇₅N(0001)", "series": ["interstitial O in a stack of Al₂O₃ on Al₀.₂₅Ga₀.₇₅N(0001), by its depth at interface 2, the N face, (000-1), of Al₀.₂₅Ga₀.₇₅N under Al₂O₃"], "model": "The clean cell has 285 atoms and is 11.5 × 11.5 Å in the plane. It repeats 13 Å of Al₀.₂₅Ga₀.₇₅N and 11 Å of amorphous Al₂O₃, with no vacuum. The cell is a periodic stack of 13 Å of Al₀.₂₅Ga₀.₇₅N(0001), at GaN's r²SCAN lattice in the plane, and 11 Å of amorphous Al₂O₃, of about 3.2 g/cm³. The alloy's Al atoms lie at random, while its band edges are those of an ordered crystal. The channel's two faces have 12 N–Al, 10 Ga–O, 4 Al–O, 3 N–H and 1 Ga–H bonds. The film has just enough oxygen to close every shell. The learned potentials NEP89 and PET-MAD melted the film and cooled it over about 110 ps, with restraints that kept the faces' chosen bonds, the layers and a small dipole, and hindered its crystallising. It was chosen from several such quenches for a clean gap and a weak field in the channel, in r²SCAN, as Al₂O₃ on GaN(0001), whose elements were then changed. r²SCAN made and undid 24 defects in it, to let it settle, and relaxed its atoms and its period. A real interface has many local structures, and this is only one model. The disorder of so small a cell leaves a built-in field of about 0.6 V/nm in the film, in HSE06, which shifts its levels with depth. The Al₂O₃ has partly ordered, following the crystal, with its O in five planes, so it is no true glass, though its band edges are taken as the glass's.", "method": "Plane-wave PAW DFT in our DFT code, with waves that fade out about a cutoff of 510 eV and end at 561, the one k-point (¼, ¼, ¼) and 0.01 eV of Gaussian smearing. The meta-GGA r²SCAN and the screened hybrid HSE06 each relaxed all the atoms, at a fixed lattice. The learned potential PET-MAD, which knows no charge, relaxed 80 starts near this site and proposed 32 forms. Rough neutral single points, and then the relaxed states' orbitals, suggested which charges could be stable with the Fermi level between about -0.2 and 4.0 eV on HSE06's scale below. No charge past ±4 was tried, nor past ±2 in a cell that differs from the clean one only by an O atom or an added H. r²SCAN relaxed the likeliest forms, and some that were built by rule, with the charge +2, +1, 0, −1 or −2. In each charge that it held, it also relaxed any new form among the lowest two that another learned potential found from those forms and 32 or more distortions. That search had two rounds, whose starts and forms are counted together, repeats included. The second had more and other distortions, and handed up to twice as many forms to r²SCAN. The search also started again from lower forms that other searches of this cell had reached. HSE06 relaxed the lowest of them and further starts, with the charge +2, +1, 0, −1 or −2. Each charge's lowest state was then solved again, in every functional, with a free spin and a search for lower electronic states. A charge counts only if it stays at the defect. Its periodic images are removed by this study's own solution of Komsa and Pasquarello's model, with a Gaussian charge and a fitted dipole between layers of calculated permittivity, lined up at the far atoms. As a check, HSE06 relaxed each state again in a cell of twice the area, without that search. A layer's band edges are calculated apart, in the same functional on a k-mesh, and lined up by the potential at its inner atoms. They are the bulk material's, and lack a thin layer's confinement, though a monolayer's are those of the lone sheet. A crystal's have r²SCAN's shift from spin–orbit coupling, which nothing else has, and a glass's lie in the tails of its bands. No energy has vibrations or temperature.", "known_errors": "Against 10 measured levels of dangling bonds at Si and SiC under SiO₂, HSE06 was 0.58 eV off on average (28% of the gap). That failed our check, as it did no better between like cases than predicting no change. On Si its +1/0 levels were on average 0.31 eV too low (28%), and its 0/−1 levels 0.13 eV too high (12%). On SiC those of a C adatom over a second-layer C, which may not be the measured centre, were 2.01 eV too high (62%). On the hollow site, which was tried afterwards, its +1/0 level was 0.43 eV too low (13%), and its 0/−1 level 0.92 eV too high (28%). Against 46 measured levels of main-group defects in bulk crystals, placed in the middle of such stacks' channels, HSE06 gave a value for 43, and was 0.13 eV off on average (7% of the gap). That missed our marks, but beat predicting no change between like cases. Against 24 measured levels of transition metals placed likewise, HSE06 was 0.18 eV off on average (13% of the gap). That passed our check. Against 9 measured levels in insulators, which are less surely assigned, HSE06 gave a value for 7, and was 0.54 eV off on average (8% of the insulator's calculated gap), mostly too low. That missed our marks, but beat predicting no change between like cases. Against 36 measured valence offsets at insulators, HSE06 was 0.73 eV off on average (36% of their size), mostly too low. That missed our marks, but beat predicting no change between like cases. HSE06's isotropic hyperfine couplings were a median of 22% from 9 measured ones. That missed our marks, but beat predicting no change between like cases. This stack's HSE06 barrier for holes from Al₀.₂₅Ga₀.₇₅N into amorphous Al₂O₃, at its (0001) face, is 0.77 eV (77%) under the median of 2 laboratories' measurements. This stack's HSE06 barrier for electrons from Al₀.₂₅Ga₀.₇₅N into amorphous Al₂O₃, at its (0001) face, is 0.64 eV (30%) under one laboratory's measurement. A 4×4 k-mesh moved r²SCAN's formation energies of seven defects by up to 0.03 eV (about 1%) in a stack on Si that is 12 Å wide, and a Si vacancy's by 0.18 eV (about 5%) in one of 11 Å. The search for forms had one round unless the method says two, and it can miss a lower one, above all in a glass. After one round, a harder search put some charge over 0.1 eV lower in r²SCAN in 18 of 70 random defects, by 0.55 eV on average (19% of those formation energies) and up to 1.3. After two, a third round did so in 8 of 50 others, by 0.47 eV on average (23% of those formation energies) and up to 1.0. A state with fewer than two unpaired electrons had our DFT code's light search for lower electronic states, and its standard one lowered none of 180 such states. In 139 defects, VASP's r²SCAN levels on the same structures differed by 0.02 eV on average (0.8% of the first layer's HSE06 gap).", "notes": ["In HSE06 these atoms have left their sites in the clean stack, by up to 2.8 Å: in charge +2 and +1, N70. The energies and levels of such a charge include that rearrangement.", "In HSE06's charge +2 and +1 the added atom has pushed one of the stack's own over 2 Å away. The place given is the added atom's, and the trap may lie several Å from it.", "In charge +2 it lies 6.2 Å into the Al₀.₂₅Ga₀.₇₅N from interface 2, the N face, (000-1), of Al₀.₂₅Ga₀.₇₅N under Al₂O₃.", "In charge +1 it lies 6.2 Å into the Al₀.₂₅Ga₀.₇₅N from interface 2, the N face, (000-1), of Al₀.₂₅Ga₀.₇₅N under Al₂O₃."], "conventions": "Edges, levels and orbitals count from each functional's own valence edge of Al₀.₂₅Ga₀.₇₅N, where that layer comes nearest to the defect. A formation energy has the Fermi level there, and exchanges atoms with O₂ molecules. Atoms keep their numbers in the clean stack. The near atoms' places count from the defect's centre, with z across the layers. Each is at its periodic image nearest that, so a bond may cross the cell's edge. An IAO charge is an atom's charge in our DFT code's intrinsic atomic orbitals. A distortion includes any shift of whole layers against each other, which so small a cell can exaggerate.", "band_edges_eV": {"HSE06": {"Al₀.₂₅Ga₀.₇₅N": {"valence": 0.0, "conduction": 3.71}, "amorphous Al₂O₃": {"valence": -1.04, "conduction": 4.4}}, "HISS": {"Al₀.₂₅Ga₀.₇₅N": {"valence": 0.0, "conduction": 4.6}, "amorphous Al₂O₃": {"valence": -1.27, "conduction": 5.24}}, "TASK": {"Al₀.₂₅Ga₀.₇₅N": {"valence": 0.0, "conduction": 3.67}, "amorphous Al₂O₃": {"valence": -0.86, "conduction": 5.26}}, "r²SCAN": {"Al₀.₂₅Ga₀.₇₅N": {"valence": 0.0, "conduction": 2.89}, "amorphous Al₂O₃": {"valence": -0.77, "conduction": 3.6}}, "G₀W₀ from HSE06, in the bulk crystal, on HSE06's scale, with no like correction to the defect's levels": {"known_error": "G₀W₀'s edges aren't shown to be better than the hybrids'. It has no vertex terms or vibrations, its gap of Si is 1.41 eV, or 26% over the 1.12 measured at room temperature, and a start from r²SCAN made seven crystals' gaps 6 to 15% narrower.", "Al₀.₂₅Ga₀.₇₅N": {"valence": -0.83, "conduction": 3.65}}}, "lowest held charges as the Fermi level rises through the gap of Al₀.₂₅Ga₀.₇₅N": {"HSE06": ["+2", "0", "−2"], "HISS": ["+2", "0", "−2"], "TASK": ["+2", "0", "−2"], "r²SCAN": ["+2", "0", "−2"]}, "charge_transition_levels": [{"charges": "+2/+1", "eV": {"HSE06": 1.61, "HISS": 1.98, "TASK": 1.26, "r²SCAN": 1.09}, "against Al₀.₂₅Ga₀.₇₅N": {"in the gap": ["HSE06", "HISS", "TASK", "r²SCAN"]}, "in_HSE06": {"both_charges_can_be_the_lowest": false, "mass_weighted_distortion_angstrom_root_u": 3.3, "note": "The two charges differ in their bonds, so the distortion and any relaxation energy include that rebonding, which may have a barrier.", "from the edges of Al₀.₂₅Ga₀.₇₅N, eV": {"over_valence": 1.61, "under_conduction": 2.11}, "from the edges of amorphous Al₂O₃, eV": {"over_valence": 2.65, "under_conduction": 2.79}, "at the fixed atoms of charge +2": {"vertical_level_eV": 2.65, "relaxation_energy_eV": 1.04}, "at the fixed atoms of charge +1": {"vertical_level_eV": 0.43, "relaxation_energy_eV": 1.18}, "eV in a cell of twice the area": 1.56}}, {"charges": "+2/0", "eV": {"HSE06": 1.37, "HISS": 1.74, "TASK": 1.01, "r²SCAN": 0.86}, "against Al₀.₂₅Ga₀.₇₅N": {"in the gap": ["HSE06", "HISS", "TASK", "r²SCAN"]}, "in_HSE06": {"both_charges_can_be_the_lowest": true, "mass_weighted_distortion_angstrom_root_u": 22.9, "note": "The two charges differ in their bonds, so the distortion and any relaxation energy include that rebonding, which may have a barrier.", "from the edges of Al₀.₂₅Ga₀.₇₅N, eV": {"over_valence": 1.37, "under_conduction": 2.34}, "from the edges of amorphous Al₂O₃, eV": {"over_valence": 2.41, "under_conduction": 3.03}, "eV in a cell of twice the area": 1.36}}, {"charges": "+1/0", "eV": {"HSE06": 1.13, "HISS": 1.51, "TASK": 0.77, "r²SCAN": 0.64}, "against Al₀.₂₅Ga₀.₇₅N": {"in the gap": ["HSE06", "HISS", "TASK", "r²SCAN"]}, "in_HSE06": {"both_charges_can_be_the_lowest": false, "mass_weighted_distortion_angstrom_root_u": 22.4, "note": "The two charges differ in their bonds, so the distortion and any relaxation energy include that rebonding, which may have a barrier.", "from the edges of Al₀.₂₅Ga₀.₇₅N, eV": {"over_valence": 1.13, "under_conduction": 2.58}, "from the edges of amorphous Al₂O₃, eV": {"over_valence": 2.17, "under_conduction": 3.27}, "eV in a cell of twice the area": 1.16}}, {"charges": "0/−1", "eV": {"HSE06": 3.48, "HISS": 3.99, "TASK": 2.9, "r²SCAN": 2.68}, "against Al₀.₂₅Ga₀.₇₅N": {"in the gap": ["HSE06", "HISS", "TASK", "r²SCAN"]}, "in_HSE06": {"both_charges_can_be_the_lowest": false, "mass_weighted_distortion_angstrom_root_u": 3.5, "note": "The two charges differ in their bonds, so the distortion and any relaxation energy include that rebonding, which may have a barrier.", "from the edges of Al₀.₂₅Ga₀.₇₅N, eV": {"over_valence": 3.48, "under_conduction": 0.24}, "from the edges of amorphous Al₂O₃, eV": {"over_valence": 4.52, "under_conduction": 0.92}, "at the fixed atoms of charge −1": {"vertical_level_eV": 0.78, "relaxation_energy_eV": 2.7}, "eV in a cell of twice the area": 3.52}}, {"charges": "0/−2", "eV": {"HSE06": 3.18, "HISS": 3.71, "TASK": 2.66, "r²SCAN": 2.54}, "against Al₀.₂₅Ga₀.₇₅N": {"in the gap": ["HSE06", "HISS", "TASK", "r²SCAN"]}, "in_HSE06": {"both_charges_can_be_the_lowest": true, "mass_weighted_distortion_angstrom_root_u": 6.6, "note": "The two charges differ in their bonds, so the distortion and any relaxation energy include that rebonding, which may have a barrier.", "from the edges of Al₀.₂₅Ga₀.₇₅N, eV": {"over_valence": 3.18, "under_conduction": 0.53}, "from the edges of amorphous Al₂O₃, eV": {"over_valence": 4.22, "under_conduction": 1.21}, "eV in a cell of twice the area": 3.26}}, {"charges": "−1/−2", "eV": {"HSE06": 2.89, "HISS": 3.43, "TASK": 2.42, "r²SCAN": 2.4}, "against Al₀.₂₅Ga₀.₇₅N": {"in the gap": ["HSE06", "HISS", "TASK", "r²SCAN"]}, "in_HSE06": {"both_charges_can_be_the_lowest": false, "mass_weighted_distortion_angstrom_root_u": 4.4, "note": "The two charges differ in their bonds, so the distortion and any relaxation energy include that rebonding, which may have a barrier.", "from the edges of Al₀.₂₅Ga₀.₇₅N, eV": {"over_valence": 2.89, "under_conduction": 0.83}, "from the edges of amorphous Al₂O₃, eV": {"over_valence": 3.93, "under_conduction": 1.51}, "at the fixed atoms of charge −1": {"vertical_level_eV": 4.39, "relaxation_energy_eV": 1.51}, "at the fixed atoms of charge −2": {"vertical_level_eV": 1.44, "relaxation_energy_eV": 1.45}, "eV in a cell of twice the area": 3.0}}], "U = E(q+1) + E(q−1) − 2E(q), in eV, by q": {"+1": {"HSE06": -0.48, "HISS": -0.47, "TASK": -0.49, "r²SCAN": -0.44}, "0": {"HSE06": 2.35, "HISS": 2.48, "TASK": 2.13, "r²SCAN": 2.03}, "−1": {"HSE06": -0.59, "HISS": -0.56, "TASK": -0.48, "r²SCAN": -0.28}}, "charge_states": [{"charge": "+2", "formation_energy_eV": {"HSE06": -1.83, "HISS": -2.8, "r²SCAN": -0.9}, "in_HSE06": {"net_spin_moment_mu_B": 2, "atoms": [{"atom": "O286", "bonds_angstrom": {"Al88": 1.898, "Ga55": 1.969, "Ga84": 2.077, "Ga85": 2.114}, "bond_angles_degrees": [104.8, 107.0, 107.6, 110.2, 112.5, 114.4], "iao_charge": -0.74}, {"atom": "N40", "bonds_angstrom": {"N70": 1.257, "Ga52": 1.963, "Ga25": 2.037}, "bond_angles_degrees": [108.7, 119.3, 132.0], "iao_charge": -0.25, "iao_charge_in_the_clean_stack": -0.85}, {"atom": "N70", "bonds_angstrom": {"N40": 1.257, "Ga55": 1.927, "Ga56": 1.969}, "bond_angles_degrees": [111.6, 111.8, 135.8], "iao_charge": -0.32, "iao_charge_in_the_clean_stack": -0.91}, {"atom": "Ga55", "bonds_angstrom": {"N43": 1.878, "N39": 1.885, "N70": 1.927, "O286": 1.969}, "bond_angles_degrees": [94.2, 100.0, 111.4, 113.3, 113.7, 120.5], "iao_charge": 0.92, "iao_charge_in_the_clean_stack": 0.85}, {"atom": "Ga56", "bonds_angstrom": {"N44": 1.889, "N41": 1.899, "N71": 1.911, "N70": 1.969}, "bond_angles_degrees": [95.9, 96.8, 113.2, 114.8, 116.5, 116.5], "iao_charge": 0.88, "iao_charge_in_the_clean_stack": 0.85}, {"atom": "Ga84", "bonds_angstrom": {"N99": 1.906, "N75": 1.916, "N66": 1.924, "O286": 2.077}, "bond_angles_degrees": [102.8, 104.8, 108.3, 112.2, 112.8, 114.8], "iao_charge": 0.9, "iao_charge_in_the_clean_stack": 0.85}, {"atom": "Ga85", "bonds_angstrom": {"N100": 1.917, "N71": 1.924, "N67": 1.932, "O286": 2.114}, "bond_angles_degrees": [100.5, 108.8, 109.8, 110.2, 112.1, 114.5], "iao_charge": 0.91, "iao_charge_in_the_clean_stack": 0.85}, {"atom": "Al88", "bonds_angstrom": {"N103": 1.87, "N61": 1.874, "N73": 1.88, "O286": 1.898}, "bond_angles_degrees": [106.1, 106.6, 107.3, 111.8, 111.8, 112.7], "iao_charge": 1.12, "iao_charge_in_the_clean_stack": 1.08}], "new_bonds_angstrom": {"N40–N70": 1.26, "Ga55–O286": 1.97, "Ga56–N70": 1.97, "Ga84–O286": 2.08, "Ga85–O286": 2.11, "Al88–O286": 1.9}, "broken_bonds_angstrom": {"N40–Ga55": 2.66, "N40–Ga56": 2.7, "N70–Ga84": 4.4, "N70–Ga85": 2.87, "N70–Al88": 4.08}, "largest_move_of_a_host_atom_angstrom": {"within 5 Å": 2.77, "beyond": 0.41}, "hirshfeld_spins": {"N40": 0.79, "N70": 0.66}, "hyperfine_couplings_MHz": [{"atom": "Ga55", "isotope": "Ga-69", "isotropic": 118.1, "principal_values": [105.7, 107.4, 141.3]}, {"atom": "Ga52", "isotope": "Ga-69", "isotropic": 52.1, "principal_values": [39.3, 39.7, 77.3]}, {"atom": "Ga56", "isotope": "Ga-69", "isotropic": 50.2, "principal_values": [39.3, 39.5, 71.7]}, {"atom": "N40", "isotope": "N-14", "isotropic": 14.9, "principal_values": [-10.0, 13.4, 41.2]}], "localised_orbitals": [{"eV": -0.41, "spin": "up", "filling": 1.0, "share_on_the_near_atoms": 0.36, "largest_shares": {"N70": 0.32, "N40": 0.24, "N7": 0.05}}, {"eV": 2.36, "spin": "down", "filling": 0.0, "share_on_the_near_atoms": 0.5, "largest_shares": {"N70": 0.41, "N40": 0.23}}], "included_correction_for_periodic_images_eV": 0.42, "near_atoms_angstrom": {"N35": [-0.07, 0.69, -0.48], "Al51": [1.3, -0.46, 0.21], "Al47": [-1.78, 0.23, 0.2], "N42": [0.91, -2.22, -0.38], "Ga52": [0.13, 2.46, 0.21], "N66": [1.34, -0.45, 2.11], "Al20": [-0.06, 0.79, -2.45], "N38": [-2.21, -1.48, -0.42], "N62": [-1.78, 0.25, 2.12], "Ga80": [-0.02, 0.77, 2.8], "Ga54": [-0.89, -2.76, 0.21], "N39": [3.06, 0.05, -0.35], "N6": [1.34, -0.48, -2.8], "Al27": [0.91, -2.29, -2.28], "N67": [0.46, 2.56, 2.12], "N32": [-3.02, 1.51, -0.44], "N40": [1.73, 2.92, -0.83], "Ga55": [3.8, 1.67, 0.28], "N70": [2.67, 3.19, -0.03], "Ga84": [3.07, -0.09, 2.87], "Ga25": [2.07, 3.04, -2.83], "O286": [3.68, 1.8, 2.25], "Ga85": [2.16, 3.17, 2.79], "N75": [4.43, -1.28, 2.22], "N61": [-4.88, 1.07, 2.18], "N41": [1.78, -5.32, -0.38], "N99": [3.1, 0.06, 4.77], "Ga56": [2.75, 5.12, 0.36], "N43": [5.42, 2.31, -0.42], "N100": [2.26, 3.05, 4.71], "N71": [2.65, 4.95, 2.26], "Al88": [5.39, 2.32, 2.87], "N44": [4.47, 5.42, -0.37], "N73": [-5.75, 4.05, 2.22], "N103": [5.31, 2.26, 4.74]}}, "change of HSE06's formation energy in a cell of twice the area, eV": 0.01, "higher_forms_without_the_electronic_search": {"HSE06": [{"eV_higher": 0.18, "net_spin_moment_mu_B": 2, "new_bonds_angstrom": {"Ga25–N70": 2.05, "N40–N70": 1.26, "Ga55–O286": 1.97, "Ga56–N70": 1.97, "Ga84–O286": 2.08, "Ga85–O286": 2.12, "Al88–O286": 1.9}, "broken_bonds_angstrom": {"Ga25–N40": 2.86, "N40–Ga56": 2.63, "Ga55–N70": 2.67, "N70–Ga84": 5.26, "N70–Ga85": 3.63, "N70–Al88": 4.95}}], "r²SCAN": [{"eV_higher": 0.19, "net_spin_moment_mu_B": 2, "new_bonds_angstrom": {"Ga25–N70": 2.04, "N40–N70": 1.27, "Ga55–O286": 1.97, "Ga56–N70": 1.97, "Ga84–O286": 2.07, "Ga85–O286": 2.12, "Al88–O286": 1.9}, "broken_bonds_angstrom": {"Ga25–N40": 2.85, "N40–Ga56": 2.63, "Ga55–N70": 2.68, "N70–Ga84": 5.26, "N70–Ga85": 3.63, "N70–Al88": 4.96}}, {"eV_higher": 0.34, "net_spin_moment_mu_B": 2, "new_bonds_angstrom": {"N40–N70": 1.27, "Ga52–N70": 1.95, "Ga55–O286": 1.99, "Ga56–N70": 1.95, "Ga84–O286": 2.12, "Ga85–O286": 2.11, "Al88–O286": 1.92}, "broken_bonds_angstrom": {"N40–Ga52": 2.7, "N40–Ga56": 2.68, "Ga55–N70": 2.68, "N70–Ga84": 4.71, "N70–Ga85": 2.88, "N70–Al88": 4.68}}, {"eV_higher": 0.43, "net_spin_moment_mu_B": 2, "new_bonds_angstrom": {"Ga55–O286": 2.13, "Ga56–N70": 1.99, "N70–N71": 1.27, "Ga84–O286": 2.04, "Ga85–O286": 1.97, "Al88–O286": 1.92}, "broken_bonds_angstrom": {"Ga55–N70": 3.21, "Ga56–N71": 2.68, "N70–Ga84": 4.58, "N70–Al88": 3.55, "N71–Ga85": 2.7}}, {"eV_higher": 0.7, "net_spin_moment_mu_B": 0, "new_bonds_angstrom": {"N40–N70": 1.26, "Ga55–O286": 1.95, "Ga56–N70": 1.94, "Ga84–O286": 2.07, "Ga85–O286": 2.1, "Al88–O286": 1.89}, "broken_bonds_angstrom": {"N40–Ga55": 2.73, "N40–Ga56": 2.63, "N70–Ga84": 4.5, "N70–Ga85": 2.9, "N70–Al88": 4.14}}, {"eV_higher": 1.05, "net_spin_moment_mu_B": 0, "new_bonds_angstrom": {"N43–N70": 1.26, "Ga55–O286": 2.04, "Ga58–N70": 2.25, "Ga84–O286": 2.03, "Ga85–O286": 2.02, "Al88–O286": 1.96}, "broken_bonds_angstrom": {"N43–Ga55": 2.74, "N43–Ga58": 2.56, "N70–Ga84": 4.0, "N70–Ga85": 3.9, "N70–Al88": 2.35}}, {"eV_higher": 2.15, "net_spin_moment_mu_B": 0, "new_bonds_angstrom": {"N7–Ga52": 2.11, "Ga52–O286": 2.13, "N67–O286": 1.29, "Ga80–O286": 2.02}, "broken_bonds_angstrom": {"N7–Al202": 3.1, "Ga52–N67": 2.87, "N67–Ga80": 2.72}}, {"eV_higher": 2.36, "net_spin_moment_mu_B": 0, "new_bonds_angstrom": {"N40–O286": 1.32, "Ga55–O286": 1.97, "Ga56–O286": 1.99}, "broken_bonds_angstrom": {"N11–Al251": 2.69, "N40–Ga55": 2.72, "N40–Ga56": 2.75}}, {"eV_higher": 2.45, "net_spin_moment_mu_B": 0, "new_bonds_angstrom": {"Ga55–O286": 1.99, "N70–O286": 1.34, "Ga85–O286": 1.95}, "broken_bonds_angstrom": {"N7–Al202": 2.72, "Ga55–N70": 2.71, "N70–Ga85": 2.75}}, {"eV_higher": 2.58, "net_spin_moment_mu_B": 0, "new_bonds_angstrom": {"N70–O286": 1.37, "Ga85–O286": 1.97, "Al88–O286": 1.84}, "broken_bonds_angstrom": {"N7–Al202": 2.82, "N70–Ga85": 2.72, "N70–Al88": 2.58}}, {"eV_higher": 2.64, "net_spin_moment_mu_B": 0, "new_bonds_angstrom": {"Al51–O286": 1.85, "N66–O286": 1.35, "Ga84–O286": 1.99}, "broken_bonds_angstrom": {"Al51–N66": 2.66, "N66–Ga84": 2.71}}]}}, {"charge": "+1", "formation_energy_eV": {"HSE06": -0.22, "HISS": -0.83, "r²SCAN": 0.19}, "in_HSE06": {"net_spin_moment_mu_B": 1, "atoms": [{"atom": "O286", "bonds_angstrom": {"Al88": 1.855, "Ga55": 1.996, "Ga84": 2.006, "Ga85": 2.17}, "bond_angles_degrees": [99.6, 107.1, 107.9, 108.3, 113.4, 118.6], "iao_charge": -0.75}, {"atom": "N40", "bonds_angstrom": {"N70": 1.354, "Ga52": 1.885, "Ga25": 1.966}, "bond_angles_degrees": [104.3, 126.1, 129.6], "iao_charge": -0.35, "iao_charge_in_the_clean_stack": -0.85}, {"atom": "Ga55", "bonds_angstrom": {"N70": 1.868, "N43": 1.886, "N39": 1.905, "O286": 1.996}, "bond_angles_degrees": [87.9, 108.4, 108.5, 112.9, 115.8, 119.2], "iao_charge": 0.92, "iao_charge_in_the_clean_stack": 0.85}, {"atom": "Ga56", "bonds_angstrom": {"N44": 1.896, "N41": 1.921, "N71": 1.924, "N70": 1.928}, "bond_angles_degrees": [89.7, 104.4, 110.6, 114.8, 116.3, 118.6], "iao_charge": 0.88, "iao_charge_in_the_clean_stack": 0.85}, {"atom": "N70", "bonds_angstrom": {"N40": 1.354, "Ga55": 1.868, "Ga56": 1.928, "Ga85": 2.324}, "bond_angles_degrees": [89.0, 98.2, 104.0, 106.0, 126.6, 135.8], "iao_charge": -0.56, "iao_charge_in_the_clean_stack": -0.91}, {"atom": "Ga84", "bonds_angstrom": {"N99": 1.914, "N75": 1.92, "N66": 1.931, "O286": 2.006}, "bond_angles_degrees": [103.1, 103.8, 110.6, 111.7, 112.9, 113.8], "iao_charge": 0.91, "iao_charge_in_the_clean_stack": 0.85}, {"atom": "Al88", "bonds_angstrom": {"O286": 1.855, "N103": 1.873, "N61": 1.874, "N73": 1.885}, "bond_angles_degrees": [104.6, 106.4, 109.1, 111.9, 112.1, 112.2], "iao_charge": 1.13, "iao_charge_in_the_clean_stack": 1.08}], "new_bonds_angstrom": {"N40–N70": 1.35, "Ga55–O286": 2.0, "Ga56–N70": 1.93, "Ga84–O286": 2.01, "Ga85–O286": 2.17, "Al88–O286": 1.85}, "broken_bonds_angstrom": {"N40–Ga55": 2.59, "N40–Ga56": 2.61, "N70–Ga84": 4.15, "N70–Al88": 3.89}, "largest_move_of_a_host_atom_angstrom": {"within 5 Å": 2.51, "beyond": 0.2}, "hirshfeld_spins": {"N40": 0.57, "N70": 0.18}, "hyperfine_couplings_MHz": [{"atom": "Ga55", "isotope": "Ga-69", "isotropic": 303.4, "principal_values": [283.7, 284.9, 341.7]}, {"atom": "Ga56", "isotope": "Ga-69", "isotropic": 139.0, "principal_values": [120.6, 121.3, 175.1]}, {"atom": "N40", "isotope": "N-14", "isotropic": 30.2, "principal_values": [-4.8, -3.2, 98.6]}, {"atom": "Ga25", "isotope": "Ga-69", "isotropic": -61.2, "principal_values": [-67.2, -59.5, -56.8]}], "localised_orbitals": [{"eV": -0.06, "spin": "up", "filling": 1.0, "share_on_the_near_atoms": 0.38, "largest_shares": {"N40": 0.35, "N70": 0.22, "N71": 0.07}}, {"eV": 0.49, "spin": "up", "filling": 1.0, "share_on_the_near_atoms": 0.5, "largest_shares": {"N70": 0.38, "N40": 0.2}}, {"eV": 0.68, "spin": "down", "filling": 1.0, "share_on_the_near_atoms": 0.48, "largest_shares": {"N70": 0.37, "N40": 0.21}}], "included_correction_for_periodic_images_eV": 0.11, "near_atoms_angstrom": {"N35": [-0.09, 0.66, -0.48], "Al51": [1.3, -0.45, 0.21], "Al47": [-1.78, 0.23, 0.2], "N42": [0.91, -2.22, -0.38], "Ga52": [0.12, 2.46, 0.19], "N66": [1.34, -0.44, 2.11], "Al20": [-0.05, 0.79, -2.43], "N38": [-2.22, -1.48, -0.42], "N62": [-1.79, 0.24, 2.13], "Ga80": [-0.03, 0.77, 2.79], "Ga54": [-0.88, -2.76, 0.21], "N39": [3.07, 0.06, -0.34], "N6": [1.34, -0.48, -2.79], "N67": [0.37, 2.55, 2.12], "Al27": [0.91, -2.29, -2.27], "N32": [-3.02, 1.51, -0.44], "N40": [1.72, 2.93, -0.7], "N70": [2.6, 3.15, 0.3], "Ga55": [3.79, 1.71, 0.27], "Ga84": [3.09, -0.08, 2.86], "Ga25": [2.09, 3.05, -2.62], "Ga85": [2.15, 3.16, 2.58], "O286": [3.74, 1.72, 2.27], "N75": [4.44, -1.29, 2.22], "N61": [-4.86, 1.06, 2.19], "N41": [1.78, -5.33, -0.37], "N99": [3.1, 0.06, 4.76], "Ga56": [2.77, 5.07, 0.36], "N43": [5.44, 2.31, -0.43], "N71": [2.65, 5.02, 2.28], "Al88": [5.4, 2.31, 2.87], "N44": [4.48, 5.42, -0.38], "N73": [-5.76, 4.05, 2.22], "N103": [5.32, 2.26, 4.74]}}, "change of HSE06's formation energy in a cell of twice the area, eV": -0.04, "higher_forms_without_the_electronic_search": {"HSE06": [{"eV_higher": 0.14, "net_spin_moment_mu_B": 1, "new_bonds_angstrom": {"N40–N70": 1.36, "Ga55–O286": 2.0, "Ga84–O286": 1.94, "Al88–O286": 1.81}, "broken_bonds_angstrom": {"N40–Ga55": 2.82, "N70–Ga84": 3.74, "N70–Al88": 3.71}}], "r²SCAN": [{"eV_higher": 0.15, "net_spin_moment_mu_B": 1, "new_bonds_angstrom": {"N40–N70": 1.37, "Ga55–O286": 2.0, "Ga84–O286": 1.94, "Al88–O286": 1.81}, "broken_bonds_angstrom": {"N40–Ga55": 2.83, "N70–Ga84": 3.75, "N70–Al88": 3.7}}, {"eV_higher": 0.27, "net_spin_moment_mu_B": 1, "new_bonds_angstrom": {"N43–N70": 1.37, "Ga55–O286": 2.11, "Ga84–O286": 1.97, "Ga85–O286": 1.96, "Al88–O286": 1.99}, "broken_bonds_angstrom": {"N43–Ga55": 2.82, "N70–Ga84": 3.77, "N70–Ga85": 3.75}}, {"eV_higher": 0.33, "net_spin_moment_mu_B": 1, "new_bonds_angstrom": {"N35–O286": 1.38, "Al47–O286": 1.86, "Al51–O286": 1.86}, "broken_bonds_angstrom": {"N35–Al47": 2.65, "N35–Al51": 2.69}}, {"eV_higher": 0.45, "net_spin_moment_mu_B": 1, "new_bonds_angstrom": {"Ga55–O286": 2.1, "N70–N71": 1.35, "N70–Ga89": 1.88, "Ga84–O286": 2.0, "Ga85–O286": 2.01, "Al88–O286": 1.91}, "broken_bonds_angstrom": {"Ga55–N70": 3.51, "N70–Ga84": 4.57, "N70–Al88": 3.14, "N71–Ga85": 2.54, "N71–Ga89": 2.74}}, {"eV_higher": 0.64, "net_spin_moment_mu_B": 1, "new_bonds_angstrom": {"Ga55–O286": 1.95, "N70–O286": 1.36, "Ga85–O286": 1.94}, "broken_bonds_angstrom": {"Ga55–N70": 2.74, "N70–Ga85": 2.71}}, {"eV_higher": 0.68, "net_spin_moment_mu_B": 1, "new_bonds_angstrom": {"Ga52–O286": 1.97, "N67–O286": 1.35, "Ga80–O286": 1.94}, "broken_bonds_angstrom": {"Ga52–N67": 2.76, "N67–Ga80": 2.7}}, {"eV_higher": 0.71, "net_spin_moment_mu_B": 1, "new_bonds_angstrom": {"Ga52–O286": 1.97, "N67–O286": 1.35, "Ga85–O286": 1.95}, "broken_bonds_angstrom": {"Ga52–N67": 2.73, "N67–Ga85": 2.7}}, {"eV_higher": 0.75, "net_spin_moment_mu_B": 1, "new_bonds_angstrom": {"N70–O286": 1.36, "Ga85–O286": 1.98, "Al88–O286": 1.83}, "broken_bonds_angstrom": {"N70–Ga85": 2.69, "N70–Al88": 2.64}}]}}, {"charge": "0", "formation_energy_eV": {"HSE06": 0.91, "HISS": 0.68, "r²SCAN": 0.83}, "in_HSE06": {"net_spin_moment_mu_B": 0, "atoms": [{"atom": "O286", "bonds_angstrom": {"N35": 1.452, "Al51": 1.733, "Al47": 1.851}, "bond_angles_degrees": [73.1, 131.1, 154.7], "iao_charge": -0.58}, {"atom": "N35", "bonds_angstrom": {"O286": 1.452, "Al20": 1.886, "Ga52": 1.905, "Al47": 1.993}, "bond_angles_degrees": [62.7, 108.4, 109.6, 115.7, 118.2, 123.6], "iao_charge": -0.61, "iao_charge_in_the_clean_stack": -1.01}, {"atom": "Al51", "bonds_angstrom": {"O286": 1.733, "N39": 1.854, "N66": 1.864, "N42": 1.869}, "bond_angles_degrees": [91.6, 96.9, 113.0, 116.5, 116.9, 118.6], "iao_charge": 1.15, "iao_charge_in_the_clean_stack": 1.08}], "new_bonds_angstrom": {"N35–O286": 1.45, "Al47–O286": 1.85, "Al51–O286": 1.73}, "broken_bonds_angstrom": {"N35–Al51": 2.9}, "largest_move_of_a_host_atom_angstrom": {"within 5 Å": 0.62, "beyond": 0.07}, "included_correction_for_periodic_images_eV": 0.0, "near_atoms_angstrom": {"O286": [0.0, 0.0, 0.0], "N35": [-0.32, 1.22, -0.72], "Al51": [1.52, -0.74, 0.38], "Al47": [-1.81, 0.3, 0.21], "N42": [0.97, -2.37, -0.34], "N66": [1.41, -0.55, 2.23], "N38": [-2.23, -1.45, -0.42], "Al20": [-0.08, 0.9, -2.56], "Ga52": [0.43, 2.71, 0.19], "N62": [-1.8, 0.25, 2.14], "Ga80": [0.0, 0.73, 2.74], "Ga54": [-0.88, -2.73, 0.23], "N6": [1.29, -0.46, -2.75], "N39": [3.07, 0.0, -0.33], "Al27": [0.91, -2.29, -2.23], "N67": [0.46, 2.54, 2.13], "N32": [-3.13, 1.53, -0.42]}}, "change of HSE06's formation energy in a cell of twice the area, eV": -0.01, "higher_forms_without_the_electronic_search": {"HSE06": [{"eV_higher": 0.47, "net_spin_moment_mu_B": 0, "new_bonds_angstrom": {"N70–O286": 1.45, "Ga84–O286": 1.83, "Al88–O286": 1.87}, "broken_bonds_angstrom": {"N70–Ga84": 2.94}}], "r²SCAN": [{"eV_higher": 0.45, "net_spin_moment_mu_B": 0, "new_bonds_angstrom": {"Ga55–O286": 1.83, "N70–O286": 1.46, "Al88–O286": 1.84}, "broken_bonds_angstrom": {"Ga55–N70": 2.95}}, {"eV_higher": 0.53, "net_spin_moment_mu_B": 0, "new_bonds_angstrom": {"N70–O286": 1.48, "Ga85–O286": 1.84, "Al88–O286": 1.89}, "broken_bonds_angstrom": {"N70–Ga85": 2.94}}, {"eV_higher": 0.66, "net_spin_moment_mu_B": 0, "new_bonds_angstrom": {"Al51–O286": 1.81, "N66–O286": 1.47, "Ga84–O286": 1.84}, "broken_bonds_angstrom": {"N66–Ga84": 2.98}}, {"eV_higher": 0.76, "net_spin_moment_mu_B": 0, "new_bonds_angstrom": {"Ga55–O286": 1.86, "N70–O286": 1.46, "Ga85–O286": 1.87}, "broken_bonds_angstrom": {"Ga55–N70": 2.88, "N70–Ga85": 2.51}}, {"eV_higher": 0.8, "net_spin_moment_mu_B": 0, "new_bonds_angstrom": {"N40–O286": 1.47, "Ga55–O286": 1.8, "Ga56–O286": 2.06}, "broken_bonds_angstrom": {"N40–Ga55": 2.98}}, {"eV_higher": 0.84, "net_spin_moment_mu_B": 0, "new_bonds_angstrom": {"N67–O286": 1.46, "Ga80–O286": 2.16, "Ga85–O286": 1.8, "Ga112–O286": 2.24}, "broken_bonds_angstrom": {"N67–Ga85": 2.96}}, {"eV_higher": 0.9, "net_spin_moment_mu_B": 0, "new_bonds_angstrom": {"Ga52–O286": 1.83, "N67–O286": 1.46, "Ga85–O286": 1.94}, "broken_bonds_angstrom": {"Ga52–N67": 2.94}}, {"eV_higher": 1.05, "net_spin_moment_mu_B": 0, "new_bonds_angstrom": {"N40–N70": 1.48, "Ga55–O286": 2.06, "Ga56–N70": 1.86, "Ga84–O286": 1.96, "Ga85–O286": 2.19, "Al88–O286": 1.83}, "broken_bonds_angstrom": {"N40–Ga55": 2.46, "N40–Ga56": 2.68, "N70–Ga84": 4.12, "N70–Al88": 3.81}}, {"eV_higher": 1.16, "net_spin_moment_mu_B": 0, "new_bonds_angstrom": {"N43–N70": 1.51, "Ga55–O286": 2.16, "Ga58–N70": 2.03, "Ga84–O286": 1.94, "Ga85–O286": 1.93, "Al88–O286": 1.99}, "broken_bonds_angstrom": {"N43–Ga55": 2.81, "N70–Ga84": 3.84, "N70–Ga85": 3.63}}]}}, {"charge": "−1", "formation_energy_eV": {"HSE06": 4.39, "HISS": 4.67, "r²SCAN": 3.5}, "in_HSE06": {"net_spin_moment_mu_B": 1, "atoms": [{"atom": "O286", "bonds_angstrom": {"Al51": 1.69, "Al47": 1.782, "Ga80": 2.149}, "bond_angles_degrees": [98.5, 101.2, 158.2], "iao_charge": -0.82}, {"atom": "N35", "bonds_angstrom": {"Al20": 1.818, "Ga52": 1.888, "Al47": 1.946}, "bond_angles_degrees": [109.5, 123.3, 125.9], "iao_charge": -0.78, "iao_charge_in_the_clean_stack": -1.01}, {"atom": "Al51", "bonds_angstrom": {"O286": 1.69, "N39": 1.878, "N42": 1.879, "N66": 1.891}, "bond_angles_degrees": [85.1, 99.0, 112.2, 112.4, 118.8, 127.4], "iao_charge": 1.14, "iao_charge_in_the_clean_stack": 1.08}], "new_bonds_angstrom": {"Al47–O286": 1.78, "Al51–O286": 1.69, "Ga80–O286": 2.15}, "broken_bonds_angstrom": {"N35–Al51": 3.21}, "largest_move_of_a_host_atom_angstrom": {"within 5 Å": 0.93, "beyond": 0.1}, "hirshfeld_spins": {"N35": 0.58, "O286": 0.23}, "hyperfine_couplings_MHz": [{"atom": "O286", "isotope": "O-17", "isotropic": -88.2, "principal_values": [-173.3, -45.9, -45.3]}, {"atom": "N35", "isotope": "N-14", "isotropic": 29.6, "principal_values": [-3.7, -3.3, 96.0]}, {"atom": "Al20", "isotope": "Al-27", "isotropic": -25.7, "principal_values": [-27.7, -27.3, -22.0]}, {"atom": "N36", "isotope": "N-14", "isotropic": 5.4, "principal_values": [4.3, 4.4, 7.6]}], "localised_orbitals": [{"eV": 1.1, "spin": "up", "filling": 1.0, "share_on_the_near_atoms": 0.82, "largest_shares": {"N35": 0.41, "O286": 0.28, "N66": 0.07}}, {"eV": 4.2, "spin": "down", "filling": 0.0, "share_on_the_near_atoms": 0.79, "largest_shares": {"N35": 0.48, "O286": 0.2}}], "included_correction_for_periodic_images_eV": 0.1, "near_atoms_angstrom": {"O286": [-0.02, 0.01, 0.57], "Al51": [1.5, -0.72, 0.45], "N35": [-0.52, 1.37, -0.91], "Al47": [-1.73, 0.34, 0.21], "N42": [0.98, -2.34, -0.36], "N38": [-2.21, -1.42, -0.43], "Ga52": [0.38, 2.65, 0.15], "Ga80": [0.0, 0.67, 2.61], "Al20": [-0.09, 0.9, -2.62], "Ga54": [-0.87, -2.67, 0.24], "N66": [1.52, -0.62, 2.33], "N62": [-1.89, 0.26, 2.2], "N39": [3.05, -0.01, -0.32], "N6": [1.3, -0.45, -2.78], "Al27": [0.91, -2.27, -2.23], "N67": [0.44, 2.53, 2.11], "N32": [-3.15, 1.54, -0.4]}}, "change of HSE06's formation energy in a cell of twice the area, eV": 0.03, "higher_forms_without_the_electronic_search": {"HSE06": [{"eV_higher": 0.53, "net_spin_moment_mu_B": 1, "new_bonds_angstrom": {"Ga85–O286": 1.8, "Al88–O286": 1.8, "Al115–O286": 1.9}, "broken_bonds_angstrom": {"N70–Ga85": 3.12}}], "r²SCAN": [{"eV_higher": 0.52, "net_spin_moment_mu_B": 1, "new_bonds_angstrom": {"Ga85–O286": 1.8, "Al88–O286": 1.8, "Al115–O286": 1.91}, "broken_bonds_angstrom": {"N70–Ga85": 3.12}}, {"eV_higher": 0.97, "net_spin_moment_mu_B": 1, "new_bonds_angstrom": {"Al51–O286": 1.81, "Ga52–O286": 1.91, "Ga55–O286": 1.93}}, {"eV_higher": 1.01, "net_spin_moment_mu_B": 1, "new_bonds_angstrom": {"Ga55–O286": 1.77, "Ga56–O286": 1.92, "Ga85–O286": 2.01}, "broken_bonds_angstrom": {"N40–Ga55": 3.32}}]}}, {"charge": "−2", "formation_energy_eV": {"HSE06": 7.28, "HISS": 8.1, "r²SCAN": 5.9}, "in_HSE06": {"net_spin_moment_mu_B": 0, "atoms": [{"atom": "O286", "bonds_angstrom": {"Al51": 1.703, "Al47": 1.835, "Ga80": 2.074, "Ga52": 2.186}, "bond_angles_degrees": [89.9, 93.9, 100.2, 101.5, 120.6, 140.7], "iao_charge": -0.87}, {"atom": "N35", "bonds_angstrom": {"Al20": 1.777, "Al47": 1.933, "Ga52": 1.962, "Ga17": 2.222}, "bond_angles_degrees": [87.5, 88.8, 94.2, 118.4, 123.3, 144.9], "iao_charge": -1.03, "iao_charge_in_the_clean_stack": -1.01}, {"atom": "Al51", "bonds_angstrom": {"O286": 1.703, "N42": 1.88, "N39": 1.883, "N66": 1.887}, "bond_angles_degrees": [86.7, 108.9, 110.7, 113.3, 116.4, 119.2], "iao_charge": 1.14, "iao_charge_in_the_clean_stack": 1.08}], "new_bonds_angstrom": {"Ga17–N35": 2.22, "Al47–O286": 1.83, "Al51–O286": 1.7, "Ga52–O286": 2.19, "Ga80–O286": 2.07}, "broken_bonds_angstrom": {"N35–Al51": 3.61}, "largest_move_of_a_host_atom_angstrom": {"within 5 Å": 1.39, "beyond": 0.19}, "localised_orbitals": [{"eV": 0.98, "spin": "both", "filling": 1.0, "share_on_the_near_atoms": 0.59, "largest_shares": {"N35": 0.32, "N36": 0.12, "N32": 0.1, "N7": 0.05}}, {"eV": 1.12, "spin": "both", "filling": 1.0, "share_on_the_near_atoms": 0.63, "largest_shares": {"N35": 0.37, "N36": 0.09, "N32": 0.09, "N7": 0.06}}, {"eV": 1.69, "spin": "both", "filling": 1.0, "share_on_the_near_atoms": 0.74, "largest_shares": {"N35": 0.44, "O286": 0.16}}], "included_correction_for_periodic_images_eV": 0.37, "near_atoms_angstrom": {"O286": [0.12, 0.37, 0.57], "Al51": [1.47, -0.66, 0.47], "Al47": [-1.67, 0.41, 0.14], "N35": [-0.86, 1.54, -1.2], "N42": [0.95, -2.28, -0.33], "Ga52": [0.28, 2.49, 0.08], "N38": [-2.18, -1.38, -0.43], "Ga80": [0.01, 0.7, 2.62], "Ga54": [-0.88, -2.68, 0.24], "Al20": [-0.11, 0.91, -2.69], "N66": [1.5, -0.63, 2.35], "N62": [-1.86, 0.25, 2.19], "N39": [3.06, -0.01, -0.32], "N6": [1.31, -0.44, -2.78], "Al27": [0.91, -2.26, -2.22], "N67": [0.43, 2.57, 2.13], "N32": [-3.21, 1.56, -0.29], "Ga17": [-2.82, 1.55, -2.24]}}, "change of HSE06's formation energy in a cell of twice the area, eV": 0.15, "higher_forms_without_the_electronic_search": {"HSE06": [{"eV_higher": 0.14, "net_spin_moment_mu_B": 0, "new_bonds_angstrom": {"Al51–O286": 1.77, "Ga52–O286": 1.86, "Ga55–O286": 1.89}}], "r²SCAN": [{"eV_higher": 0.1, "net_spin_moment_mu_B": 0, "new_bonds_angstrom": {"Al51–O286": 1.77, "Ga52–O286": 1.86, "Ga55–O286": 1.89}}, {"eV_higher": 0.55, "net_spin_moment_mu_B": 0, "new_bonds_angstrom": {"Ga55–O286": 1.87, "Ga56–O286": 1.9, "Ga58–O286": 1.9}}, {"eV_higher": 0.95, "net_spin_moment_mu_B": 0, "new_bonds_angstrom": {"Ga21–N40": 2.27, "Ga52–O286": 2.05, "Ga55–O286": 1.79, "Ga56–O286": 1.99, "Ga85–O286": 2.02}, "broken_bonds_angstrom": {"N40–Ga55": 3.71}}]}}], "to_add_to_HSE06's_formation_energies_eV": {"with O from amorphous Al₂O₃ that is in equilibrium with the element Al": 5.0}, "agreement_of_the_functionals": {"formation_energies_of_one_sign": "4 of 5"}, "run_times": ["r²SCAN relaxation in our DFT code, 58 runs (285 to 286 atoms): 55 to 654 s each on 16 vCPUs (AMD EPYC, Intel Xeon).", "search of the defect's forms with the learned potential PET-MAD, 2 runs (286 atoms): 306 to 387 s each on 16 vCPUs (Intel Xeon).", "r²SCAN single point with a search for lower states in our DFT code, 9 runs (285 to 286 atoms): 111 to 635 s each on 16 vCPUs (AMD EPYC).", "r²SCAN rough single points on the proposed forms in our DFT code, 8 runs (286 atoms): 121 to 141 s each on 16 vCPUs (AMD EPYC).", "relaxations with a learned potential, and not DFT, 10 runs (286 atoms): 8 to 19 s each on one shared H100.", "HSE06 relaxation in our DFT code (285 atoms): 322 s on 16 vCPUs (AMD EPYC).", "HSE06 single point with a search for lower states in our DFT code (285 atoms): 36 s on one H200.", "HSE06 relaxation in our DFT code, 16 runs (286 to 571 atoms): 15 to 84 s each on one H100.", "HSE06 single point with a search for lower states in our DFT code, 14 runs (286 atoms): 36 to 113 s each on one H100.", "r²SCAN relaxation in our DFT code, 5 runs (285 to 286 atoms): 9 to 17 s each on one H100.", "HISS single point with a search for lower states in our DFT code, 5 runs (286 atoms): 57 to 101 s each on one H100.", "HISS single point with a search for lower states in our DFT code (285 atoms): 59 s on one H200.", "TASK single point with a search for lower states in our DFT code, 5 runs (286 atoms): 15 to 30 s each on one H100.", "TASK single point with a search for lower states in our DFT code (285 atoms): 141 s on 16 vCPUs (AMD EPYC).", "HSE06 relaxation in our DFT code (570 atoms): 31 s on one H200."]}